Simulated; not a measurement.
{"formula": "Ca2AlRhO6", "space_group": "P2_1/c", "property": "band gap", "method": {"name": "HSE06, without phonons or spin–orbit coupling", "program": "dft", "known_error": "In our one test on a magnet of a 4d or 5d metal HSE06's gap was about 2 eV wider than the measured one, and in 44 magnetic insulators of 3d metals it missed by 0.7 eV on average."}, "notes": ["The least direct gap is taken within one spin.", "HSE06's band edges were sought on its k-mesh, at points where the ground state's bands lie at or near their edges, and where its own levels pointed to a narrower gap. So a place that symmetry doesn't fix is usually taken from those bands, and is only rough.", "An atomic sphere holds only a third to three quarters of a 4d or 5d ion's spin.", "Coordinates of k are in the reciprocal axes of the conventional cell.", "The remaining notes are on the crystal's structure and ground state.", "Without a U, r²SCAN can turn an insulating oxide or halide with moments into a metal.", "r²SCAN can give a metal moments that are too large, or that the real one lacks, and can choose the wrong order."], "caution": "Some of these results are doubtful; see the notes after them.", "structure": {"cell": {"a": 5.297, "b": 5.363, "c": 9.189, "beta": 125.19}, "sites": [["Ca", "4e", 0.2577, 0.0426, 0.749], ["Al", "2a", 0, 0, 0], ["Rh", "2d", 0.5, 0, 0.5], ["O", "4e", 0.1712, 0.0147, 0.2457], ["O", "4e", 0.2431, 0.7139, 0.0387], ["O", "4e", 0.3262, 0.2059, 0.0389]], "relaxed_in": "r²SCAN", "starting_structure": "a calculated one from the Alexandria database"}, "values": {"band_gap_eV": 0.43, "gap_type": "indirect", "valence_top_at": "near k = (0.5, 0.08, 0)", "conduction_bottom_at": "Γ", "least_direct_gap_eV": 0.82, "least_direct_gap_at": "zone-boundary point k = (0.5, 0, 0)", "sizes_of_the_largest_moments_within_atomic_spheres_μB": {"Rh": 0.96, "O": 0.14}}, "ground_state": {"method": "r²SCAN", "program": "dft", "energy_above_hull_meV_per_atom": 24, "band_gap_eV": 0.0, "magnetic_order": "ferromagnetic"}, "notes_on_the_results": {"notes": ["Both edges belong to the minority spin.", "HSE06 can hold up moments and open a false gap in a compound of a 4d or 5d metal that is really a metal, as many ruthenates and molybdates are.", "The remaining notes are on the crystal's structure and ground state.", "The ground state leaves out spin–orbit coupling, which is strong on Rh, and can change or remove the moments, and with them the order and any gap."]}, "run_times": {"this_property": ["HSE06 single point with band energies, 2 runs (20 atoms, 80 k-points, spin-polarised): 3.1 min (bands at 10 k-points) and 3.2 min (bands at 6 k-points) on 16 vCPUs (AMD EPYC).", "PBEsol+U single point, 6 runs (20 atoms, 12 k-points, spin-polarised): 10 to 15 s each on 4 vCPUs (AMD EPYC), summing to 72 s.", "PBEsol+U search for the lowest filling of the orbitals (20 atoms, 12 k-points, spin-polarised, light settings): 86 s on 4 vCPUs (AMD EPYC).", "HSE06 single point with band energies (20 atoms, 80 k-points, bands at 10 k-points, spin-polarised): 17 min on 16 vCPUs (AMD EPYC).", "Together these used 6.3 vCPU-hours."]}}